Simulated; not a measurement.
{"formula": "C8H8CuF6N4Sb", "space_group": "P-1", "property": "orbital make-up of the electronic states", "method": {"name": "r²SCAN+rVV10, with Löwdin's projections of the states", "program": "our DFT code", "known_error": "In our tests on 61 crystals, our DFT code and VASP agreed within 0.05 eV on a centre and 1 point on a share nine times in ten, but another choice of orbitals often changes a share by 10 to 60% of itself, and typically moves a centre by 0.1 eV, or by 0.3 for an early metal's d and 0.7 for a metal's p."}, "notes": ["Our DFT code projects the states on free atoms' orbitals, made orthogonal by Löwdin's method, and our own script averages over energy, so counts and shares are approximate.", "A shell's centre is the mean energy of the middle 80% of its filled states, over all its element's atoms, and its marks are the means around their 10% and 90% points. Its count includes its share of the bonds, so a formally empty shell has one too.", "What a shell has below the lowest energy that is counted, as in the 2s bands of N, O and F, is left out, so its count can be short.", "Energies are from the valence-band top, and states are counted down to −12 eV, or −17 for Sb 5s. A shell may have gaps between its marks, so its centre is a mean and needn't be a level. Weight in a distant band can pull a mark far out, and the centre too.", "The shares of the highest filled and the lowest empty state are means over any states that are degenerate with them. Those within 0.3 eV can differ, since a flatter band nearby can outweigh that state.", "The rest of the states lies in shells that aren't named, such as most elements' outer s, or in no orbital, as between the atoms. Most metals' empty p shells aren't projected on, so their neighbours' counts and shares take in part of that weight.", "These states are calculated without spin–orbit coupling, which would split Sb 5p.", "The remaining notes are on the crystal's structure and ground state.", "r²SCAN+rVV10 puts Cu's and Ag's filled d levels too high, so such a compound's gap is typically 0.6 to 1.1 eV too narrow, and can close."], "caution": "The crystal's structure or ground state is in some doubt; see the notes after the results.", "structure": {"cell": {"a": 7.677, "b": 8.329, "c": 10.551, "alpha": 87.17, "beta": 85.87, "gamma": 68.04}, "sites": [["Cu", "2i", 0.2191, 0.0777, 0.2595], ["Sb", "2i", 0.0452, 0.6892, 0.2088], ["C", "2i", 0.1029, 0.6903, 0.6079], ["C", "2i", 0.1677, 0.7461, 0.8059], ["C", "2i", 0.2832, 0.5673, 0.5929], ["C", "2i", 0.3478, 0.6221, 0.7887], ["C", "2i", 0.3852, 0.1614, 0.0285], ["C", "2i", 0.4375, 0.8792, 0.4665], ["C", "2i", 0.515, 0.1302, 0.9264], ["C", "2i", 0.56, 0.8478, 0.5623], ["N", "2i", 0.0441, 0.7798, 0.7152], ["N", "2i", 0.3689, 0.0315, 0.1034], ["N", "2i", 0.3755, 0.0322, 0.4034], ["N", "2i", 0.407, 0.5315, 0.6827], ["H", "2i", 0.0039, 0.7176, 0.534], ["H", "2i", 0.1202, 0.8178, 0.8926], ["H", "2i", 0.2904, 0.292, 0.0497], ["H", "2i", 0.3896, 0.7807, 0.4372], ["H", "2i", 0.3279, 0.4989, 0.5044], ["H", "2i", 0.446, 0.5938, 0.8631], ["H", "2i", 0.5258, 0.2355, 0.8659], ["H", "2i", 0.6098, 0.7243, 0.6129], ["F", "2i", 0.0537, 0.1201, 0.9047], ["F", "2i", 0.0857, 0.4305, 0.8654], ["F", "2i", 0.1588, 0.2107, 0.6715], ["F", "2i", 0.1497, 0.4985, 0.3225], ["F", "2i", 0.1801, 0.8073, 0.2855], ["F", "2i", 0.2546, 0.5917, 0.0917]], "relaxed_in": "r²SCAN+rVV10", "starting_structure": "a measured one from the Crystallography Open Database"}, "values": {"filled_shells": {"Cu 3d": {"electrons_per_atom": 9.6, "centre_eV": -0.94, "lower_mark_eV": -3.3, "upper_mark_eV": -0.2}, "Sb 5s": {"electrons_per_atom": 0.6, "centre_eV": -10.71, "lower_mark_eV": -10.8, "upper_mark_eV": -10.6}, "Sb 5p": {"electrons_per_atom": 0.8, "centre_eV": -7.55, "lower_mark_eV": -7.8, "upper_mark_eV": -6.2}, "C 2p": {"electrons_per_atom": 2.4, "centre_eV": -5.91, "lower_mark_eV": -9.1, "upper_mark_eV": -2.4}, "N 2p": {"electrons_per_atom": 3.2, "centre_eV": -5.32, "lower_mark_eV": -9.0, "upper_mark_eV": -1.9}, "H 1s": {"electrons_per_atom": 0.6, "centre_eV": -6.79, "lower_mark_eV": -9.1, "upper_mark_eV": -4.4}, "F 2p": {"electrons_per_atom": 5.6, "centre_eV": -5.47, "lower_mark_eV": -7.8, "upper_mark_eV": -4.4}}, "shares_within_0.3_eV_of_the_valence_band_top_percent": {"Cu 3d": 72, "N 2p": 15, "C 2p": 5, "H 1s": 1, "the rest": 7}, "shares_within_0.3_eV_of_the_conduction_band_bottom_percent": {"N 2p": 51, "C 2p": 37, "Cu 3d": 6, "Sb 5s": 1, "F 2p": 1, "the rest": 4}, "shares_of_the_highest_filled_state_percent": {"Cu 3d": 68, "N 2p": 16, "C 2p": 5, "H 1s": 2, "the rest": 9}, "shares_of_the_lowest_empty_state_percent": {"N 2p": 51, "C 2p": 36, "Cu 3d": 8, "the rest": 4}}, "ground_state": {"method": "r²SCAN+rVV10", "program": "our DFT code", "energy_above_hull_meV_per_atom": 233, "magnetic_order": "none"}, "notes_on_the_results": {"notes": ["The remaining notes are on the crystal's structure and ground state.", "The crystal's relaxation moved far from the starting structure.", "Its volume ends 5% smaller than in the measured structure from which it began. The calculation leaves out thermal and zero-point expansion."]}, "run_times": {"this_property": ["Our DFT code, r²SCAN+rVV10 single point with density of states (56 atoms, 48 k-points, 336-point k-mesh for the density of states): 2.7 min on 16 vCPUs (AMD EPYC)."]}}